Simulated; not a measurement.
{"film": "amorphous In–Zn oxide (In:Zn = 1:1)", "defect": "two H in an oxygen vacancy", "method": "Plane-wave PAW DFT in VASP 6.6.1, with the potentials In_d, Ga_d_GW, Zn, O and H, at 450 eV, in a periodic amorphous cell of about 72 metal atoms, made self-consistent at the one k-point (¼, ¼, ¼). Each run begins with a rough one in PBEsol, which in a charged cell gives a BRMIX warning, as it starts from neutral atoms. Every run is a single point at a structure that r²SCAN relaxed in our DFT code, in a cell that a learned potential had quenched. A defect's structure is a minimum from a search about one site. It needn't be the lowest there, nor its charge the stable one. The cell has one defect for about 100 O, and a uniform background cancels any charge. Its O are matched to the perfect film's by the least movement, which also names any vacant site, and a distance from the defect is from the nearest of that site and its H. r²SCAN and LAK are meta-GGAs, and HSE06 is a screened hybrid. A quadrupole coupling, as NMR sees it, is C_Q = eQV_zz/h, where V_zz is the largest principal value in size of the electric field gradient at the nucleus, with the atoms at rest and no spin. η is that tensor's asymmetry, from 0 to 1, and near 1 the sign of C_Q means little. Q is 2.85783 for ²H, −25.58 for ¹⁷O, 772 for ¹¹⁵In, 107 for ⁷¹Ga and 122 for ⁶⁷Zn, in mb (Pyykkö, Mol. Phys. 116, 1328, 2018), the last good to 8%. The cores are frozen, so their polarisation is left out. The atoms described are any H, any hydroxyl's O, the nearest metal to any H on metal and, where electrons are trapped, the nearby metal or pair of metals whose spheres gain most s electrons in r²SCAN. Beside an H, those must also match the metals that hold the electrons in our DFT code. If that leaves no O or no metal, the most changed one is added, which is that within 4 Å whose 1s level the defect moves most, up or down. In, Ga and Zn count as bonded to O within 2.65, 2.35 and 2.5 Å, and to H within 2.45, 2.2 and 2.25, and H to O within 1.3.", "film's_making": "The film is modelled by 7 cubic, periodic and stoichiometric cells of 162 atoms, with no surface and no hydrogen of their own. A learned potential cooled each from a melt, at 10 K/ps from 1,900 to 700 K, at no pressure. 5 more of this film's cells were dropped for beginning to crystallise. r²SCAN relaxed the cells to zero pressure, though a cube keeps a shear stress of about 1 GPa, and aged them: it put a vacancy (neutral, and +2) or a proton at each O, or a hydride beside each metal atom, relaxed, undid that and relaxed again, and kept any form that was over 0.04 eV lower with no O–O or metal–metal bond. A wider search can still find lower ones. A sputtered or ALD film isn't made so, and its structure may differ.", "known_errors": "Against PySCF's r²SCAN with all electrons in 11 small molecules, the gradients at In, Ga and Zn were on average 10 to 12% too small with the usual potentials, and 2 to 4% with semicore ones, which free the next s and p shells. With either they were about 4% too small at O, and 3% too large at H. In four cells of amorphous InGaZnO₄, semicore potentials raised In's by 10%, Ga's by 9% and Zn's by 4%. No value here is corrected for that. In five defects' cells with the usual potentials, a cutoff of 600 eV or four k-points moved an element's in r²SCAN by under 1% on average. No larger cell was tried, and no second code has repeated a film.", "lab_check": "Against seven measured couplings of Zn, Ga and O in crystalline oxides and hydroxides, r²SCAN's median miss was 20%, which misses our bar of 15%, LAK's 20% and HSE06's 18%. r²SCAN's were 20 to 26% too small at three Ga, 43% at the one Zn, and up to 17% too large at three O. With semicore potentials, which we tried afterwards, its median miss was 18%. We found none at In or H, or in a film.", "series": "Quadrupole couplings: pairs of H in oxygen vacancies in amorphous In–Zn oxide (In:Zn = 1:1)", "cell": {"name": "cell 4, site 126", "atoms_with_no_defect": "In36 Zn36 O90", "side_Å": 12.76, "film's_density_g/cm³": 6.32}, "charge": "+2", "hydrogen_is": "one H on metal and a hydroxyl", "metals_about_the_vacant_site_in_the_perfect_film": "In4", "atoms_within_4_Å_of_the_defect_or_described_below,_by_their_numbers_in_this_cell,_xyz_in_Å": "the vacant site: 0.03 -0.21 0.26; H 161: 0.00 0.00 0.00; H 162: 0.59 -3.20 0.90; O 122: 0.90 -3.59 0.05; O 105: -0.29 -2.97 2.36; In 7: -1.48 -0.44 -1.20; In 17: 1.92 0.56 0.15; In 8: -0.99 1.36 1.69; O 108: 1.08 0.91 2.14; O 93: 2.23 -1.39 1.20; Zn 69: -0.74 -4.94 2.28; In 18: 0.67 -1.12 2.59; O 112: -1.44 -0.53 2.47; In 3: 1.60 -5.61 0.08; O 123: -2.50 1.15 0.21; O 84: -0.69 1.05 -2.47; In 10: -1.13 -3.88 -1.17; In 31: 2.00 -2.50 -1.51; O 102: -0.11 -2.06 -2.02; O 115: -1.72 -4.92 0.61; O 133: 2.33 -0.33 -1.79; O 126: 0.99 -5.91 2.27; O 101: -2.24 -2.29 -0.26; O 113: 1.72 2.54 -0.70; In 29: -2.35 -2.43 1.90; In 20: 3.73 -2.83 1.36; O 109: 3.38 -4.97 1.39; Zn 51: 1.03 0.59 -3.22; O 72: 0.18 -5.49 -1.75; O 92: -0.53 3.29 1.24; O 88: 2.86 -4.87 -1.44; Zn 62: -0.34 -3.07 4.54; In 2: 2.53 -5.16 3.46; O 86: 4.05 -2.47 -0.79; O 156: 3.49 -3.27 3.56; In 14: -0.19 3.88 -0.67", "nuclei": [{"nucleus": "²H of atom 161", "is": "an H on metal", "neighbours_(and_how_many_O_each_metal_has)": "In at 1.96 Å (5 O), In at 2.01 Å (5 O), In at 2.39 Å (5 O); nearest O at 2.57 and 2.76 Å", "C_Q_MHz": {"r²SCAN": 0.045, "LAK": 0.047, "HSE06": 0.047}, "η": {"r²SCAN": 0.34, "LAK": 0.34, "HSE06": 0.33}}, {"nucleus": "²H of atom 162", "is": "a hydroxyl's H", "neighbours_(and_how_many_O_each_metal_has)": "nearest O at 0.989 and 1.71 Å; its O has In at 2.14 Å (6 O), In at 2.19 Å (6 O), In at 2.39 Å (6 O)", "C_Q_MHz": {"r²SCAN": 0.219, "LAK": 0.217, "HSE06": 0.22}, "η": {"r²SCAN": 0.03, "LAK": 0.03, "HSE06": 0.04}}, {"nucleus": "¹⁷O of atom 122", "is": "a hydroxyl's O", "neighbours_(and_how_many_O_each_metal_has)": "In at 2.14 Å (6 O), In at 2.19 Å (6 O), In at 2.39 Å (6 O); H at 0.989 Å", "from_the_defect_Å": 0.99, "in_the_perfect_film": "In at 2.11 Å (5 O), In at 2.13 Å (6 O), In at 2.22 Å (5 O)", "moved_from_there_Å": 0.38, "in_the_perfect_film_in_r²SCAN": {"C_Q_MHz": 3.05, "η": 0.79}, "C_Q_MHz": {"r²SCAN": -4.78, "LAK": -5.02, "HSE06": -4.8}, "η": {"r²SCAN": 0.64, "LAK": 0.57, "HSE06": 0.67}}, {"nucleus": "¹¹⁵In of atom 7", "is": "the nearest metal to an H on metal", "neighbours": "O at 2.11, 2.16, 2.20, 2.27 and 2.36 Å; H at 1.96 Å; nearest metal Zn at 3.38 Å", "from_the_defect_Å": 1.96, "in_the_perfect_film": "O at 2.08, 2.10, 2.16, 2.25, 2.28 and 2.41 Å; nearest metal In at 3.36 Å", "moved_from_there_Å": 0.06, "in_the_perfect_film_in_r²SCAN": {"C_Q_MHz": 244, "η": 0.33}, "C_Q_MHz": {"r²SCAN": 193, "LAK": 192, "HSE06": 201}, "η": {"r²SCAN": 0.68, "LAK": 0.68, "HSE06": 0.72}}], "other_atoms_within_4_Å": {"columns": "the atom (and its neighbours), its distance from the defect in Å, C_Q in MHz in the perfect film in r²SCAN, the same here in r²SCAN, LAK and HSE06, and η here in r²SCAN", "rows": ["O 105 (In2Zn2) 1.71 3.08 -2.93 -2.78 -3.06 0.41", "In 17 (5 O and 1 H, was 6 O) 2.01 -127 95 94 104 0.93", "In 8 (5 O and 1 H, was 6 O) 2.36 -193 235 235 245 0.85", "O 108 (In3Zn) 2.43 2.06 1.62 1.60 1.61 0.69", "O 93 (In3, was In4) 2.46 2.97 4.49 4.16 4.74 0.39", "Zn 69 (4 O) 2.58 23.9 -21.6 -21.7 -22.9 0.78", "In 18 (5 O, was 6 O) 2.59 -239 175 174 -183 0.98", "O 112 (In4) 2.67 2.55 2.13 1.99 2.30 0.76", "In 3 (6 O) 2.74 -258 -249 -247 -262 0.69", "O 123 (In3Zn) 2.76 -1.42 1.68 1.51 1.87 0.79", "O 84 (In2Zn) 2.77 4.87 4.77 4.37 5.07 0.39", "In 10 (6 O, was 5 O) 2.78 359 286 284 304 0.39", "In 31 (6 O, was 5 O) 2.87 178 -141 -140 -150 0.66", "O 102 (In4) 2.89 1.41 1.20 1.16 1.23 0.93", "O 115 (InZn2) 2.89 4.20 3.95 3.68 4.14 0.86", "O 133 (In3Zn) 2.95 1.64 1.12 1.05 1.15 0.77", "O 126 (In3Zn) 3.07 2.88 2.80 2.70 2.90 0.44", "O 101 (In4) 3.12 1.13 1.42 1.34 1.46 0.35", "O 113 (In2Zn2) 3.15 -1.64 -1.49 1.42 -1.62 0.92", "In 29 (5 O, was 6 O) 3.19 -165 -145 144 -155 1.00", "In 20 (5 O) 3.20 -188 93 91 98 0.43", "O 109 (In4) 3.34 -3.15 -2.98 -2.93 -3.07 0.57", "Zn 51 (4 O) 3.43 14.7 12.6 12.8 13.0 0.75", "O 72 (In3Zn) 3.52 3.34 2.70 2.47 2.88 0.49", "O 92 (In3) 3.55 5.04 4.99 4.66 5.24 0.21", "O 88 (In3Zn, was In2Zn) 3.67 3.95 2.67 2.36 2.86 0.23", "Zn 62 (5 O) 3.76 28.3 -25.1 -25.7 -26.1 0.71", "In 2 (5 O) 3.76 180 181 179 192 0.40", "O 86 (In3Zn) 3.92 -2.04 -1.79 -1.71 -1.89 0.58", "O 156 (In2Zn2) 3.94 -2.56 -2.38 -2.30 -2.51 0.70", "In 14 (5 O) 3.94 -411 -389 -387 -411 0.69"]}, "run_times": ["r²SCAN ground state, with core levels and field gradients, in VASP, 2 runs (162 to 163 atoms): 439 to 646 s each on 16 vCPUs (AMD EPYC, Intel Xeon).", "LAK ground state, with core levels and field gradients, in VASP (163 atoms): 757 s on 16 vCPUs (Intel Xeon).", "HSE06 ground state, with core levels and field gradients, in VASP (163 atoms): 3,753 s on 16 vCPUs (Intel Xeon)."]}